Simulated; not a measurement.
{"formula": "Cs3Ca2I2Br5", "space_group": "I4/mmm", "property": "Bader charges", "method": {"name": "r²SCAN+rVV10, with Bader's analysis of the density", "program": "our DFT code", "known_error": "In our tests on over 100 crystals, our DFT code's and VASP's mean charges of an element differed by 0.01 e in the median, and by about 0.3 e at most, in perchlorates, where our DFT code's match a calculation with all the electrons."}, "notes": ["A Bader charge is not an oxidation state: in a salt it's usually smaller, and in an alloy it also counts how the atoms share the space.", "Our own script averages the atoms' charges, and gives any maximum of the density on a bond between two like atoms of a non-metal or metalloid to those atoms.", "The values leave out spin–orbit coupling.", "The remaining notes are on the crystal's structure and ground state.", "The gap of a halide in r²SCAN+rVV10 is typically 25 to 35% too narrow, by our tests.", "With spin–orbit coupling a gap in r²SCAN+rVV10 is usually too narrow, so it needn't be nearer the real one than the gap without."], "structure": {"cell": {"a": 5.656, "c": 30.134}, "sites": [["Cs", "2a", 0, 0, 0], ["Cs", "4e", 0, 0, 0.1764], ["Ca", "4e", 0, 0, 0.4053], ["I", "4e", 0, 0, 0.3027], ["Br", "2b", 0, 0, 0.5], ["Br", "8g", 0, 0.5, 0.0912]], "relaxed_in": "r²SCAN+rVV10", "starting_structure": "a calculated one from the Alexandria database"}, "values": {"mean_charges_e": {"Cs": 0.85, "Ca": 1.54, "I": -0.8, "Br": -0.81}, "mean_basin_volumes_Å3": {"Cs": 40.8, "Ca": 13.4, "I": 60.7, "Br": 40.6}}, "ground_state": {"method": "r²SCAN+rVV10", "program": "our DFT code", "energy_above_hull_meV_per_atom": 0, "magnetic_order": "none"}, "run_times": {"this_property": ["Our DFT code, r²SCAN+rVV10 single point with Bader charges (12 atoms, 100 k-points): 36 s on 4 vCPUs (Intel Xeon)."]}}